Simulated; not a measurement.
{"formula": "Zn(OH)2", "space_group": "P2_12_12_1", "property": "piezoelectric response", "method": {"name": "r²SCAN, from the Berry phases and stresses of strained cells, the Born charges and the vibrations at Γ, at 0 K", "program": "dft", "known_error": "In our tests of r²SCAN on three crystals like wurtzite, d₃₃ was 2 to 20% from the measured one, and a soft crystal's coefficients, or those whose electrons' and atoms' parts largely cancel, can be much further off."}, "notes": ["The H nuclei's zero-point motion is left out, and can change the response greatly where a hydrogen bond is short or a group of atoms turns easily.", "The coefficients are the independent ones of one domain, in Voigt's notation, with x along a and y in the plane of a and b. e is for a held strain, and d for a free crystal. Both change sign in the inverted crystal.", "The remaining notes are on the crystal's structure and ground state.", "The gap in r²SCAN is typically 20 to 30% too narrow, by our tests."], "values": {"largest_longitudinal_e_C_per_m2": 0.25, "largest_longitudinal_d_pC_per_N": 6.9, "largest_shear_d_pC_per_N": 16.6, "size_of_hydrostatic_d_pC_per_N": 0.0, "largest_longitudinal_g_mV_m_per_N": 146, "largest_thickness_coupling_k2_percent": 1.9, "largest_shear_thickness_coupling_k2_percent": 6.3, "largest_clamped_film_e31f_C_per_m2": 0.32, "largest_harvesting_figure_GPa": 2.2, "e_C_per_m2": {"e14": -0.27, "e25": -0.22, "e36": -0.16}, "d_pC_per_N": {"d14": -16.6, "d25": -8.3, "d36": -11.1}, "elastic_constants_GPa": {"C11": 58.7, "C12": 31.9, "C13": 35.0, "C22": 73.5, "C23": 41.6, "C33": 66.4, "C44": 16.5, "C55": 26.2, "C66": 14.5}}, "structure": {"cell": {"a": 4.834, "b": 5.075, "c": 8.533}, "sites": [["Zn", "4a", 0.0717, 0.1471, 0.1238], ["O", "4a", 0.1155, 0.6176, 0.5789], ["O", "4a", 0.1759, 0.8175, 0.2238], ["H", "4a", 0.0325, 0.1391, 0.8427], ["H", "4a", 0.2487, 0.68, 0.1537]], "relaxed_in": "r²SCAN", "starting_structure": "a measured one, of the deuterated compound, from the Crystallography Open Database"}, "ground_state": {"method": "r²SCAN", "program": "dft", "energy_above_hull_meV_per_atom": 0, "magnetic_order": "none"}, "notes_on_the_results": {"notes": ["The longitudinal e is largest in size along (x, y, z) = (0.58, 0.58, 0.58), at −0.25 C/m². Of that, +0.13 comes from the electrons with the atoms held, and −0.38 from the atoms' shifts.", "A plate's most nearly longitudinal thickness vibration has a coupling k² of up to 1.9%, with the plate's normal along (x, y, z) = (0.59, 0.59, 0.55). Along it, the static permittivity with the cell held is 5.1, and the stiffness against stretching is 71 GPa. A shear thickness vibration's k² is up to 6.3%, with the normal along (x, y, z) = (0.71, 0.00, 0.71). Its motion is along (x, y, z) = (0.00, 1.00, 0.00), with an e of 0.22 C/m² in size and a stiffness at zero field of 15.5 GPa. The static permittivity along that normal is 5.1.", "In a film that its substrate holds in the plane, the transverse coefficient e₃₁,f, which is the charge on its faces for a stretch in the plane, is up to 0.32 C/m² in size, with the film's normal along (x, y, z) = (0.77, 0.43, 0.48). With that normal, e₃₁,f is +0.32 C/m² for a stretch along (x, y, z) = (0.00, 0.74, −0.67), against +0.09 for one across that. Of the +0.32, −0.15 comes from the electrons with the atoms held, and +0.47 from the atoms' shifts. The harvesting figure e₃₁,f²/ε is up to 2.2 GPa, with the normal along (x, y, z) = (0.75, 0.44, 0.50), where the film's relative permittivity is 5.3.", "In size, the largest longitudinal d is 6.9 pC/N, along (x, y, z) = (0.58, 0.58, 0.58). The largest voltage coefficient g of a plate with electrodes on its faces, which is d over the free crystal's permittivity, both along its normal, is 146 mV m/N, along (x, y, z) = (0.57, 0.57, 0.59). The largest shear coefficient of any cut is 16.6 pC/N in size, with the field along a, and the shear in the plane normal to the field. The crystal isn't polar, so an equal pressure on all sides gives no polarisation."]}, "run_times": {"this_property": ["r²SCAN DFPT Γ-point phonons, permittivity and Born charges with their ground state (20 atoms, 48 k-points, further k-points of its own for the field's response): 53 s on 16 vCPUs (Intel Xeon).", "r²SCAN single point with Berry-phase polarisation, 7 runs (20 atoms, 75 k-points): 6 to 29 s each on 4 vCPUs, summing to 1.9 min.", "Together these used 22 vCPU-minutes."]}}